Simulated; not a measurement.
{"formula": "PbSe", "space_group": "Fm-3m", "property": "effective masses", "method": {"name": "r²SCAN+rVV10 without spin–orbit coupling or phonons, as the bare bands' conductivity masses, averaged over each edge's carriers at 300 K", "program": "The DFT code and BoltzTraP2 26.3.1", "known_error": "In our tests on two lead chalcogenides, of whose gaps spin–orbit coupling takes much, masses without it were about four times the measured ones or more."}, "notes": ["The distance to the next band is the least at one k-point, among the states within 0.1 eV of the edge.", "The remaining notes are on the crystal's structure and ground state.", "Without spin–orbit coupling, the gap in r²SCAN+rVV10 of a compound of Pb, Bi or Po can be far wider than the real one, as it is in PbTe and Bi₂Te₃.", "With spin–orbit coupling a gap in r²SCAN+rVV10 is usually too narrow, so it needn't be nearer the real one than the gap without."], "caution": "Some of these results are doubtful; see the notes after them.", "structure": {"cell": {"a": 6.14}, "sites": [["Pb", "4a", 0, 0, 0], ["Se", "4b", 0.5, 0.5, 0.5]], "relaxed_in": "r²SCAN+rVV10", "starting_structure": "a measured one from the Crystallography Open Database"}, "values": {"electron_mass_mₑ": 0.17, "electron_density_of_states_mass_mₑ": 0.4, "effective_density_of_conduction_states_at_300_K_per_cm3": 6.2e+18, "conduction_bottom_at": "L", "distance_to_the_next_conduction_band_eV": 1.28, "hole_mass_mₑ": 0.15, "hole_density_of_states_mass_mₑ": 0.36, "effective_density_of_valence_states_at_300_K_per_cm3": 5.5e+18, "valence_top_at": "L", "distance_to_the_next_valence_band_eV": 1.49}, "measured": ["The measured electron mass is 0.04 ± 0.008 mₑ, the transverse mass, at 4 K (quoted by Egerton, thesis, 1968).", "The measured hole mass is 0.034 ± 0.007 mₑ, the transverse mass, at 4 K (quoted by Egerton, thesis, 1968).", "Measured: electron mass 0.3 m_e (NaCl type, 300 K, density-of-states).", "Measured: electron mass 0.07 m_e (300 K).", "Measured: electron mass 0.3 m_e (average weighted mass).", "Measured: hole mass 0.34 m_e (weighted average).", "Measured: hole mass 0.34 m_e (300 K)."], "ground_state": {"method": "r²SCAN+rVV10", "program": "dft", "energy_above_hull_meV_per_atom": 0, "magnetic_order": "none"}, "notes_on_the_results": {"notes": ["Spin–orbit coupling, which is left out, takes much of HSE06's gap, so the real masses may be far from these, and even several times lighter.", "Spin–orbit coupling may invert these bands, which would make these masses false.", "The remaining notes are on the crystal's structure and ground state.", "An estimate puts this formula's other structure higher. It rests on a stored DFT result in the DFT code's r²SCAN+rVV10."]}, "run_times": {"this_property": ["r²SCAN+rVV10 single point with band energies, 6 runs (2 atoms, 7×7×7 k-mesh): from 4 s (bands at 45 k-points) to 13 s (bands at 320 k-points) on 4 vCPUs, summing to 40 s.", "BoltzTraP2, band interpolation and Boltzmann transport (2 atoms, 2 bands, 401 irreducible k-points): 29 s on 4 vCPUs (AMD EPYC).", "Together these used 4.6 vCPU-minutes."]}}